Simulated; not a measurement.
{"material": "amorphous Ge₂₅Se₃₈Te₃₇", "family": "infrared chalcogenide glasses", "design": {"base": "Se", "second": "Ge", "second_percent": 25, "third": "Te", "third_percent": 37, "fourth": null, "fourth_percent": 0}, "nominal_atomic_percent": {"Ge": 25.0, "Se": 38.0, "Te": 37.0}, "method": "A learned potential (a NEP) cooled 6 melts of about 100 atoms (starting temperature 1200 K) at 0.7 K/ps, under 0.3 GPa, and another, PET-MAD, annealed them. r²SCAN+rVV10 then relaxed each glass's atoms and volume at 0 K. The melts were cooled under a load, which was chosen to bring six trial glasses near their measured densities. So fast a quench leaves more disorder than a real glass has, and the composition may really crystallise or unmix. VASP then calculated the cells in r²SCAN+rVV10 at one k-point, without spin. A cell counts as relaxed if no force is over 0.15 eV/Å. A learned potential proposes how the ions follow a strain or a field, and directions in which it slides are pinned. That can leave one cell's modulus a fifth too high. The moduli are Voigt's averages, an upper bound. Neighbours are counted within 0.4 Å of the sum of their covalent radii but not across four-membered rings, and their means are over the atoms. The mean bond length averages each kind of bond's median. The formation energy is from the elements' crystals and molecules, whose runs had their own cutoff and k-meshes, with no correction. The electrons' responses are plain r²SCAN's. The spectrum is of independent electrons on a finer mesh, with the empty bands raised by HSE06's shift. Tauc's line is fitted where α is 100,000 to 400,000 per cm. The index is at 1550 nm, from that spectrum alone. The index leaves out the defects' absorption, below the Tauc gap or under 0.25 eV in r²SCAN. A nearly gapless cell's index can be a fifth from the others'.", "check_against_measurements": {"summary": "Against measurements on chalcogenide films and glasses, this method's mean error, and its root-mean-square error in a change, were: density 3% low and 4% (32 cases, and 1 with no value); Young's modulus 14% low and 20% (32 cases); index 7% high and 11% (18 cases); dielectric constant κ 4% high and 24% (8 cases, and 2 with no value); Tauc gap 22% low and 29% (27 cases). Over amorphous materials of all sorts, they were 1% high and 2% for 50 bond lengths, and 1% high and 13% for 53 coordination numbers. Between like materials the Tauc gap did no better than predicting no change. There were too few cases to judge dielectric constant κ. No formation energy or thermal conductivity was compared.", "properties": {"density": {"bar": "met", "least_change_taken_as_resolved": "10%"}, "Young's modulus": {"bar": "missed, with an error in a change of 20%, against a bar of 13% and 44% for predicting no change", "least_change_taken_as_resolved": "22%"}, "refractive index": {"bar": "missed, with an error in a change of 11%, against a bar of 3.5% and 22% for predicting no change", "least_change_taken_as_resolved": "13%"}, "mean bond length": {"bar": "missed, with an error in a change of 2.7% among films, against a bar of 2% and 22% for predicting no change", "least_change_taken_as_resolved": "4%"}, "mean coordination number": {"bar": "missed, with an error in a change of 13% (15% among films), against a bar of 10% and 69% for predicting no change", "least_change_taken_as_resolved": "17%"}}, "failed": {"Tauc gap, between like materials": "an error in a change of 29%, against a bar of 9% and 24% for predicting no change"}}, "remarks": ["Tauc's line is fitted to the cells' mean r²SCAN spectrum of independent electrons, raised by that much, where α is 100,000 to 400,000 cm⁻¹."], "density_g_per_cm3": {"mean": 4.795, "standard_error": 0.016, "cells": 6}, "youngs_modulus_gpa": {"mean": 16.446, "standard_error": 0.603, "cells": 6}, "refractive_index": {"mean": 3.153, "standard_error": 0.039, "cells": 4}, "static_dielectric_constant": {"mean": 14.172, "standard_error": 0.578, "cells": 4}, "tauc_gap_ev": {"mean": 1.008, "standard_error": 0.019, "cells": 4}, "mean_coordination": {"mean": 2.527, "standard_error": 0.008, "cells": 6}, "mean_bond_length_angstrom": {"mean": 2.518, "standard_error": 0.002, "cells": 6}, "formation_energy_ev_per_atom": {"mean": -0.077, "standard_error": 0.003, "cells": 6}, "reuss_lower_bound_on_youngs_modulus_gpa": 14.807, "neighbours": {"Ge": {"Ge": {"number": 0.067, "median_distance_angstrom": 2.53}, "Se": {"number": 2.747, "median_distance_angstrom": 2.388}, "Te": {"number": 1.127, "median_distance_angstrom": 2.618}}, "Se": {"Ge": {"number": 1.807, "median_distance_angstrom": 2.388}, "Te": {"number": 0.189, "median_distance_angstrom": 2.562}}, "Te": {"Ge": {"number": 0.761, "median_distance_angstrom": 2.618}, "Se": {"number": 0.194, "median_distance_angstrom": 2.562}, "Te": {"number": 1.144, "median_distance_angstrom": 2.792}}}, "spectrum": {"note": "Near and below the gap it includes the defect states that so fast a quench leaves.", "photon_energy_ev": [0.5, 1.0, 1.5, 2.0, 2.5, 3.0, 3.5, 4.0], "epsilon_2": [0.006, 0.485, 2.893, 6.288, 8.611, 9.333, 8.488, 7.608]}, "notes_on_the_results": {"remarks": ["HSE06's highest filled and lowest empty levels at Γ, which may be a defect's, lie 1.28, 1.22, 0.68, 1.14 eV apart in the cells. It puts the six levels on each side of the gap 0.44 eV further apart, on average, than r²SCAN does.", "The cells' own indices are 3.114, 3.078, 3.257, 3.161, and those cells' mean density is 4.814 g/cm³."]}, "run_times": ["melt and quench on a learned NEP in LAMMPS, and an anneal on PET-MAD-S 1.6, 6 runs (100 atoms): 657 to 1,114 s each on 4 vCPUs (AMD EPYC, Intel Xeon).", "r²SCAN+rVV10 relaxation in VASP, 6 runs (100 atoms): 599 to 1,266 s each on 16 vCPUs (AMD EPYC).", "r²SCAN response to a field in VASP, 4 runs (100 atoms): 1,834 to 4,206 s each on 16 vCPUs (AMD EPYC).", "r²SCAN+rVV10 force constants in VASP, 4 runs (100 atoms): 787 to 1,098 s each on 16 vCPUs (AMD EPYC, Intel Xeon).", "r²SCAN+rVV10 elastic constants in VASP, 6 runs (100 atoms): 796 to 1,374 s each on 16 vCPUs (AMD EPYC).", "HSE06 levels in VASP, 4 runs (100 atoms): 182 to 254 s each on 16 vCPUs (AMD EPYC, Intel Xeon).", "r²SCAN optical spectrum in VASP, 4 runs (100 atoms): 488 to 933 s each on 16 vCPUs (AMD EPYC)."]}